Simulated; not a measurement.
{"formula": "TiAl3", "space_group": "I4/mmm", "property": "relaxed structure and ground state", "method": {"name": "revPBE+D3", "program": "dft", "in_general": "The crystal is relaxed with density functional theory in a plane-wave PAW code, using revPBE+D3, with spin. That is revPBE, a GGA functional, with the D3(BJ) correction for dispersion forces. DFT starts from a learned potential's guess (PET-MAD or PET-OMat) where that lies near the starting structure, and from the starting structure too where the guess goes far. A few collinear magnetic orders are tried wherever a moment survives, and the relaxation keeps the starting symmetry unless such an order lowers it. All this is at 0 K, for perfectly ordered crystals, without zero-point energy, spin–orbit coupling or a Hubbard U."}, "values": {"volume_Å3_per_atom": 14.97, "density_g_per_cm3": 3.57, "formation_energy_eV_per_atom": -0.411, "band_gap_eV": 0.0, "magnetic_order": "none"}, "structure": {"cell": {"a": 3.77, "c": 8.426}, "sites": [["Ti", "2a", 0, 0, 0], ["Al", "2b", 0, 0, 0.5], ["Al", "4d", 0, 0.5, 0.25]], "relaxed_in": "revPBE+D3", "starting_structure": "a calculated one from the Materials Project", "before_relaxation": {"space_group": "I4/mmm", "cell": {"a": 3.822, "c": 8.561}, "sites": [["Ti", "2a", 0, 0, 0], ["Al", "2b", 0, 0, 0.5], ["Al", "4d", 0, 0.5, 0.25]]}}, "notes_on_the_results": {"notes": ["Relaxed TiAl₃: space group I4/mmm, 4 atoms in the primitive cell, 14.97 Å³ per atom, 3.57 g/cm³", "Neighbours: Ti has 12 Al (4 at 2.67 and 8 at 2.83 Å) [cuboctahedron]. Al1 has 4 Ti at 2.67 Å and 8 Al at 2.83 Å [cuboctahedron]. Al2 has 8 Al (4 at 2.67 and 4 at 2.83 Å) and 4 Ti at 2.83 Å [cuboctahedron]. The shortest Ti–Ti distance is 3.77 Å.", "Formation energy: −0.411 eV per atom, from ω-Ti (space group P6/mmm; revPBE+D3 puts this form 19 meV per atom lower than hcp Ti) and fcc Al (space group Fm-3m).", "Magnetism: no moments. No lower state came from starting with parallel or opposed spins.", "Band gap (revPBE+D3): none, so it is a metal. The density of states at the Fermi level, averaged over about 0.1 eV, is 0.41 per eV per atom."]}, "run_times": {"this_calculation": ["revPBE+D3 single point, 7 runs: from 3 s (4 atoms, 147 k-points, spin-polarised) to 6 s (8 atoms, 300 k-points, spin-polarised, light settings) on 4 vCPUs (AMD EPYC), summing to 29 s.", "revPBE+D3 relaxation (4 atoms, 600 k-points, 6 steps): 5 s on 4 vCPUs (AMD EPYC).", "revPBE+D3 relaxation (4 atoms, 3,888 k-points, 5 steps): 6 s on 16 vCPUs (AMD EPYC).", "revPBE+D3 single point with band energies (4 atoms, 864 k-points, bands at 336 k-points): 4 s on 4 vCPUs (AMD EPYC).", "s-dftd3, D3 dispersion energies at several volumes (4 atoms): 1 s on 4 vCPUs (Intel Xeon).", "Together these used 4.2 vCPU-minutes."]}}